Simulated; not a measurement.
{"material": "amorphous SiO₂/largely crystalline HfO₂ with an oxide layer of 75% Na and 25% Ti", "family": "dipole layers between amorphous silica and largely crystalline hafnia", "design": {"dopant": "Ti", "codopant": "Na", "share": 75}, "added_cations_1e14_per_cm2": {"Na": 5.44, "Ti": 1.81}, "method": "Learned potentials made this structure. NEP89 quenched the two films, and PET-MAD relaxed them, and then, with every mass set to 25 u, melted the middle of the stack at 5000 K, held it at 3200 K for 4.5 ps, cooled it to 1400 K in 9 ps and then to 100 K, and relaxed it. r²SCAN at 500 eV (PAW, Γ point, dipole correction) then relaxed it for up to 12 steps, towards 0.12 eV/Å. Atoms tagged 0 stayed where the potentials put them, and those tagged 2 moved as one body. The undoped stacks' and crystalline oxides' values were calculated beforehand in the DFT code, with the same PAW files. A threshold shift is the vacuum step of a blank, which is the same stack with a layer of HfO₂, less this stack's.", "check_against_measurements": "This method missed its check: for six elements, differences between mean shifts were 0.32 V off, where 0.25 was allowed and predicting no change gives 0.44. That supports a large change's direction, and not its size. The other quantities are unchecked. No measured shift was compared for Na. Measured with Ti alone, in other stacks: about +0.25 V for 1 nm of its oxide (Maeng et al., Applied Physics Letters 96, 082905, 2010).", "limits": "There is no silicon channel, gate metal or fixed charge, and the layer was put at the interface by hand. The potentials have no explicit long-range electrostatics. PET-MAD's energies favour large dipoles more than r²SCAN's do, so it probably exaggerates differences between layers. The slab's free faces can set its gap. The melt's height is fixed by an assumed volume for each oxide, which the added thickness mostly repeats.", "note": "This is one small glass. Its step scatters from glass to glass by 0.6 to 1.2 V, depending on the layer, so only the mean of many is a prediction. A state's shares are as the DFT code divides it among the atoms, and another division would give other shares.", "zero_of_the_shifts": "The blank only adds HfO₂ to HfO₂, which should shift nothing, yet its vacuum step lies 0.26 ± 0.05 V from that of the stack with no layer, for an unknown cause. So the zero of these shifts is unsure by about that much, and those from the blank were mostly more negative than the measured ones.", "threshold_shift_of_all_cells_V": {"mean": -1.309, "standard_error": 0.075, "cells": 128, "mean_from_the_stack_with_no_layer": -1.045}, "r2SCAN": {"vacuum_step_hafnia_less_silica_eV": -1.306, "slab_gap_eV": 2.77, "highest_filled_state_shares": {"O": 0.94, "Si": 0.03, "Hf": 0.0, "Na": 0.03, "Ti": 0.0}, "lowest_empty_state_shares": {"O": 0.2, "Si": 0.01, "Hf": 0.02, "Na": 0.0, "Ti": 0.76}, "threshold_shift_V": 0.34, "largest_force_left_eV_per_angstrom": 0.225, "dopants": {"Na": {"effective_coordination_number": 3.75, "oxygen_bond_angstrom": 2.356, "share_of_its_oxygens_on_Si": 0.83, "share_of_its_oxygens_on_Hf": 0.39}, "Ti": {"effective_coordination_number": 4.24, "oxygen_bond_angstrom": 1.878, "share_of_its_oxygens_on_Si": 0.38, "share_of_its_oxygens_on_Hf": 0.62}}, "Si_O_Si_bridges": 43, "oxygens_on_one_Si": 11, "O_O_bonds": 0}, "HSE06_on_that_structure": {"vacuum_step_hafnia_less_silica_eV": -1.39, "slab_gap_eV": 4.121}, "structure_from_the_learned_potentials": {"cell_angstrom": [10.5, 10.5, 28.0], "elements": "O Si Si Si O O O Si O O O O O O O Si O O Si Si O O Si O O Si O O Si O Si O Si O Si O O O Si O O O O O Si Si O O O Si O O O O Si O O Si O O O O O Si O Si O Si Si Si O O O O Hf O O O Hf Hf O Hf O Hf Hf O O Hf O O O O Hf O O O O Hf Hf O O O Hf O O Hf O O O O Hf O Hf Hf O O Hf Hf Hf O O O O O O O O O Hf O O Hf Hf Hf Hf O O O O Hf O O O O Na Ti Na O Na Na O O O O Na O Ti O Na", "tags": "000101011001010100111011011100010111100000010000100101010111101011000101121212111112222212121112122222221121222112121211212212111121221211222111111111111111111", "positions_angstrom": [[7.743, 0.365, 5.575], [9.655, 6.299, 8.194], [7.18, 1.645, 6.45], [8.4, 7.324, 13.246], [1.966, 5.513, 5.777], [2.81, 4.036, 9.69], [10.245, 7.582, 7.409], [1.932, 9.124, 10.305], [1.289, 0.006, 10.882], [6.762, 8.245, 5.381], [7.498, 1.3, 8.028], [9.59, 1.344, 10.578], [8.402, 5.485, 7.543], [7.801, 0.566, 12.384], [0.429, 5.288, 8.115], [8.998, 1.756, 12.104], [3.124, 0.401, 6.802], [3.268, 7.054, 7.539], [2.992, 9.146, 15.164], [2.025, 4.204, 11.136], [5.502, 4.702, 11.566], [9.973, 4.476, 5.824], [4.539, 5.9, 11.228], [4.942, 7.21, 12.209], [5.882, 6.712, 7.368], [10.487, 6.602, 10.983], [5.546, 9.824, 12.024], [7.271, 9.932, 10.077], [1.796, 0.036, 7.671], [5.55, 1.588, 6.251], [4.544, 6.226, 8.126], [9.776, 6.881, 12.44], [3.195, 3.532, 8.218], [9.348, 6.552, 9.78], [3.303, 3.851, 14.046], [10.042, 1.478, 13.299], [2.442, 3.627, 12.696], [1.057, 1.199, 8.566], [6.973, 10.341, 8.577], [4.412, 6.795, 5.241], [4.245, 4.676, 7.744], [9.366, 8.758, 5.389], [4.045, 2.17, 8.327], [2.956, 5.666, 11.51], [7.913, 9.271, 5.97], [8.308, 4.665, 6.146], [7.144, 5.593, 5.342], [2.264, 9.379, 8.717], [4.194, 5.223, 14.172], [2.872, 6.86, 5.962], [5.365, 10.351, 8.219], [4.746, 6.485, 9.695], [7.734, 9.245, 7.618], [3.247, 8.922, 11.21], [6.051, 6.814, 5.756], [1.278, 2.645, 10.895], [7.751, 3.126, 6.12], [7.126, 9.804, 11.678], [8.625, 7.946, 14.726], [3.887, 9.029, 13.82], [0.972, 7.838, 10.593], [1.903, 3.441, 7.206], [7.78, 8.446, 12.243], [0.908, 4.65, 6.683], [0.623, 5.133, 11.135], [4.401, 8.72, 12.312], [0.64, 10.018, 6.7], [0.274, 8.526, 6.209], [4.538, 0.976, 7.369], [0.656, 1.372, 10.167], [1.712, 7.989, 5.571], [8.198, 3.108, 12.092], [8.868, 9.677, 16.781], [2.244, 5.791, 20.938], [10.093, 2.307, 18.607], [10.217, 2.296, 20.731], [8.858, 0.604, 18.892], [2.245, 9.292, 20.94], [4.621, 2.119, 18.712], [4.692, 5.857, 18.729], [4.381, 2.605, 14.115], [9.937, 5.864, 18.587], [0.924, 4.026, 19.031], [3.71, 9.29, 22.338], [6.375, 0.547, 21.236], [7.49, 2.298, 20.938], [4.962, 5.796, 20.754], [6.375, 7.545, 21.236], [1.039, 2.273, 17.086], [5.005, 0.544, 22.71], [0.856, 5.76, 17.124], [7.821, 4.047, 22.755], [10.046, 9.395, 18.583], [3.628, 3.899, 18.782], [8.432, 5.754, 16.979], [7.487, 9.297, 20.941], [6.1, 0.456, 19.085], [3.71, 2.29, 22.338], [8.967, 2.296, 22.319], [10.259, 7.546, 22.685], [7.819, 0.548, 22.754], [10.216, 5.795, 20.731], [3.709, 5.79, 22.336], [4.962, 9.296, 20.755], [3.526, 7.638, 18.84], [2.176, 0.551, 17.22], [2.562, 7.54, 22.754], [8.898, 7.687, 18.43], [2.562, 4.041, 22.754], [5.006, 7.542, 22.711], [1.13, 0.541, 21.219], [6.206, 4.432, 18.935], [2.116, 7.448, 17.358], [1.13, 4.04, 21.216], [2.106, 7.797, 15.293], [2.562, 0.54, 22.759], [7.533, 4.005, 17.437], [8.967, 5.794, 22.318], [2.188, 4.119, 17.297], [3.761, 2.088, 16.776], [10.261, 4.042, 22.687], [0.828, 7.479, 19.076], [10.258, 0.545, 22.686], [5.006, 4.044, 22.712], [6.419, 9.231, 17.187], [4.963, 2.297, 20.755], [3.441, 5.786, 17.118], [6.519, 0.948, 15.439], [4.901, 9.162, 18.554], [6.166, 6.772, 15.788], [2.245, 2.289, 20.94], [7.82, 7.798, 16.63], [1.13, 7.542, 21.216], [8.966, 9.295, 22.318], [7.438, 0.555, 17.406], [7.489, 5.796, 20.939], [8.928, 4.056, 18.898], [6.028, 7.423, 19.045], [7.82, 7.545, 22.753], [6.375, 4.046, 21.237], [10.215, 9.295, 20.731], [3.57, 0.388, 18.72], [1.092, 9.301, 17.301], [0.896, 0.622, 19.049], [7.684, 4.968, 11.161], [5.401, 2.273, 15.638], [2.025, 6.395, 13.563], [8.714, 2.358, 16.976], [10.401, 2.868, 14.978], [5.997, 2.626, 12.154], [6.394, 3.993, 15.521], [2.202, 3.906, 15.24], [3.681, 9.166, 16.699], [2.244, 0.091, 15.179], [1.762, 1.204, 13.001], [6.19, 2.349, 17.484], [5.988, 5.569, 14.521], [7.406, 6.047, 13.388], [8.901, 10.34, 14.437]]}, "structure_after_r2SCAN": {"cell_angstrom": [10.5, 10.5, 28.0], "elements": "O Si Si Si O O O Si O O O O O O O Si O O Si Si O O Si O O Si O O Si O Si O Si O Si O O O Si O O O O O Si Si O O O Si O O O O Si O O Si O O O O O Si O Si O Si Si Si O O O O Hf O O O Hf Hf O Hf O Hf Hf O O Hf O O O O Hf O O O O Hf Hf O O O Hf O O Hf O O O O Hf O Hf Hf O O Hf Hf Hf O O O O O O O O O Hf O O Hf Hf Hf Hf O O O O Hf O O O O Na Ti Na O Na Na O O O O Na O Ti O Na", "tags": "000101011001010100111011011100010111100000010000100101010111101011000101121212111112222212121112122222221121222112121211212212111121221211222111111111111111111", "positions_angstrom": [[7.743, 0.365, 5.575], [9.655, 6.299, 8.194], [7.18, 1.645, 6.45], [8.343, 7.201, 13.062], [1.966, 5.513, 5.777], [2.858, 4.003, 9.701], [10.245, 7.582, 7.409], [1.988, 9.233, 10.307], [1.492, 0.177, 10.891], [6.762, 8.245, 5.381], [7.498, 1.3, 8.028], [9.588, 1.103, 10.527], [8.402, 5.485, 7.543], [8.144, 0.046, 12.477], [0.429, 5.288, 8.115], [8.954, 1.471, 12.052], [3.124, 0.401, 6.802], [3.268, 7.054, 7.539], [2.709, 9.272, 14.904], [1.881, 4.284, 10.982], [5.45, 4.822, 11.858], [9.973, 4.476, 5.824], [4.469, 5.948, 11.259], [4.862, 7.226, 12.295], [5.882, 6.712, 7.368], [10.466, 6.766, 10.91], [5.62, 9.809, 12.062], [7.252, 9.966, 10.078], [1.796, 0.036, 7.671], [5.55, 1.588, 6.251], [4.544, 6.226, 8.126], [9.841, 6.978, 12.403], [3.195, 3.532, 8.218], [9.319, 6.684, 9.735], [3.033, 3.907, 13.841], [10.099, 1.504, 13.169], [2.218, 3.666, 12.48], [1.057, 1.199, 8.566], [6.973, 10.341, 8.577], [4.412, 6.795, 5.241], [4.245, 4.676, 7.744], [9.366, 8.758, 5.389], [4.045, 2.17, 8.327], [2.88, 5.737, 11.4], [7.913, 9.271, 5.97], [8.308, 4.665, 6.146], [7.144, 5.593, 5.342], [2.264, 9.379, 8.717], [3.914, 5.249, 14.021], [2.872, 6.86, 5.962], [5.365, 10.351, 8.219], [4.808, 6.408, 9.713], [7.734, 9.245, 7.618], [3.362, 8.91, 11.059], [6.051, 6.814, 5.756], [0.968, 2.851, 10.643], [7.751, 3.126, 6.12], [7.177, 9.596, 11.643], [8.494, 7.976, 14.466], [3.721, 9.23, 13.659], [0.94, 8.026, 10.617], [1.903, 3.441, 7.206], [7.578, 8.059, 11.903], [0.908, 4.65, 6.683], [0.559, 5.284, 10.979], [4.399, 8.779, 12.274], [0.64, 10.018, 6.7], [0.274, 8.526, 6.209], [4.538, 0.976, 7.369], [0.618, 1.399, 10.131], [1.712, 7.989, 5.571], [7.896, 2.65, 11.957], [8.588, 9.746, 16.422], [1.942, 5.878, 20.57], [9.764, 2.389, 18.243], [9.916, 2.382, 20.364], [8.548, 0.691, 18.518], [1.943, 9.378, 20.573], [4.345, 2.212, 18.356], [4.388, 5.944, 18.378], [4.032, 2.601, 13.835], [9.615, 5.944, 18.221], [0.608, 4.123, 18.687], [3.409, 9.377, 21.971], [6.073, 0.634, 20.869], [7.189, 2.385, 20.571], [4.661, 5.883, 20.386], [6.073, 7.632, 20.869], [0.731, 2.361, 16.769], [4.704, 0.631, 22.343], [0.543, 5.849, 16.769], [7.519, 4.134, 22.387], [9.718, 9.47, 18.224], [3.329, 3.991, 18.462], [8.129, 5.833, 16.631], [7.186, 9.384, 20.574], [5.812, 0.536, 18.707], [3.409, 2.376, 21.971], [8.666, 2.382, 21.951], [9.958, 7.632, 22.318], [7.518, 0.635, 22.386], [9.914, 5.881, 20.364], [3.408, 5.877, 21.968], [4.661, 9.382, 20.388], [3.225, 7.732, 18.497], [1.873, 0.651, 16.947], [2.261, 7.626, 22.387], [8.584, 7.764, 18.071], [2.261, 4.127, 22.386], [4.704, 7.628, 22.344], [0.829, 0.627, 20.852], [5.907, 4.531, 18.534], [1.806, 7.525, 17.038], [0.829, 4.127, 20.849], [1.83, 7.921, 14.974], [2.26, 0.627, 22.392], [7.24, 4.08, 17.037], [8.666, 5.881, 21.951], [1.883, 4.203, 16.997], [3.446, 2.185, 16.471], [9.959, 4.129, 22.32], [0.516, 7.56, 18.721], [9.956, 0.632, 22.319], [4.704, 4.131, 22.345], [6.122, 9.294, 16.821], [4.662, 2.384, 20.388], [3.121, 5.877, 16.786], [6.167, 1.006, 15.088], [4.613, 9.259, 18.207], [5.981, 6.837, 15.217], [1.944, 2.376, 20.573], [7.509, 7.855, 16.248], [0.828, 7.628, 20.849], [8.665, 9.382, 21.951], [7.152, 0.613, 16.99], [7.188, 5.882, 20.572], [8.613, 4.127, 18.524], [5.729, 7.506, 18.686], [7.519, 7.632, 22.386], [6.073, 4.133, 20.87], [9.914, 9.382, 20.364], [3.273, 0.496, 18.428], [0.773, 9.39, 16.958], [0.59, 0.702, 18.7], [7.709, 4.665, 11.175], [5.12, 2.352, 15.322], [1.766, 6.384, 13.414], [8.423, 2.44, 16.589], [10.036, 3.033, 14.697], [5.702, 2.484, 12.066], [6.136, 4.027, 15.131], [1.865, 3.977, 14.958], [3.376, 9.315, 16.423], [1.878, 0.165, 14.894], [1.796, 1.368, 12.932], [5.914, 2.426, 17.135], [5.791, 5.557, 13.997], [7.552, 5.806, 13.223], [9.744, 10.05, 14.4]]}, "run_times": ["melt and quench of 2 cells with the learned potential PET-MAD, 64 runs (159 atoms): 2,550 to 6,234 s each on 4 vCPUs (AMD EPYC, Intel Xeon).", "r²SCAN relaxation, 128 runs (159 atoms): 99 to 938 s each on 16 vCPUs (AMD EPYC, Intel Xeon).", "HSE06 single point, 4 runs (159 atoms): 542 to 815 s each on 16 vCPUs (AMD EPYC, Intel Xeon)."]}